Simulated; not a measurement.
{"formula": "Co5Al4Si", "space_group": "P4/mmm", "property": "Bader charges", "method": {"name": "r²SCAN, with Bader's analysis of the density", "program": "our DFT code", "known_error": "In our tests on over 100 crystals, our DFT code's and VASP's mean charges of an element differed by 0.01 e in the median, and by about 0.3 e at most, in perchlorates, where our DFT code's match a calculation with all the electrons."}, "notes": ["Sites are numbered by element in the order of the structure's list, and are given only where an element's atoms differ by 0.05 e or more.", "A Bader charge is not an oxidation state: in a salt it's usually smaller, and in an alloy it also counts how the atoms share the space.", "Our own script averages the atoms' charges, and gives any maximum of the density on a bond between two like atoms of a non-metal or metalloid to those atoms.", "Electrons between the atoms, as in an electride, count as an atom's unless the density has a maximum there.", "The remaining notes are on the crystal's structure and ground state.", "r²SCAN puts the magnetic metals Cr, Fe and Co too low in energy beside many of their compounds, so one that has been made can seem unstable, most of all where that element is among its competing phases.", "r²SCAN can give a metal moments that are too large, or that the real one lacks, and can choose the wrong order."], "caution": "The crystal's structure or ground state is in some doubt; see the notes after the results.", "structure": {"cell": {"a": 2.806, "c": 14.143}, "sites": [["Co", "1a", 0, 0, 0], ["Co", "2g", 0, 0, 0.202], ["Co", "2g", 0, 0, 0.4081], ["Al", "2h", 0.5, 0.5, 0.1015], ["Al", "2h", 0.5, 0.5, 0.3022], ["Si", "1d", 0.5, 0.5, 0.5]], "relaxed_in": "r²SCAN", "starting_structure": "a calculated one from the Alexandria database"}, "values": {"mean_charges_e": {"Co": -1.72, "Al": 2.06, "Si": 0.38}, "charges_of_unlike_sites_e": {"Co1": -2.05, "Co2": -2.14, "Co3": -1.14}, "mean_basin_volumes_Å3": {"Co": 16.3, "Al": 4.8, "Si": 10.6}}, "ground_state": {"method": "r²SCAN", "program": "our DFT code", "energy_above_hull_meV_per_atom": 15, "magnetic_order": "ferromagnetic", "kind_of_order_is_decided_in_this_method": false}, "notes_on_the_results": {"notes": ["The remaining notes are on the crystal's structure and ground state.", "The magnetic order is undecided, since the lowest states are too close to rank with confidence."]}, "run_times": {"this_property": ["Our DFT code, r²SCAN single point with Bader charges (10 atoms, 1,024 k-points, spin-polarised): 39 s on 16 vCPUs (AMD EPYC)."]}}